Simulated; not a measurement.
{"formula": "Y3VO7", "space_group": "C222_1", "property": "relaxed structure and formation energy", "method": {"name": "r²SCAN", "program": "dft", "known_error": "On oxides and halides in our tests, it missed measured formation enthalpies by 0.07 eV per atom and volumes by 1% on average. Its competing phases and elements may have used one too. Put on one zero, their energies agreed within 0.13 meV per atom in nine of ten, but about one magnetic run in fifty ended in another state."}, "notes": ["The hull is built from a list of measured and predicted phases of these elements, in the same method. Most of those were relaxed by a learned potential and then loosely by DFT, which in a few left the potential's cell as it was.", "In our tests the cohesive energies of 22 transition metals missed by 0.4 eV per atom on average, and a compound carries its elements' errors in proportion.", "A label such as Y1 counts that element's sites, in the structure's order.", "The formation energy is relative to hcp Y (ferromagnetic in r²SCAN, unlike the real metal; the moments lower that metal by about 40 meV per Y atom), bcc V and O₂ molecules.", "The gap in r²SCAN is typically 20 to 30% too narrow, by our tests."], "caution": "Some of these results are doubtful; see the notes after them.", "structure": {"cell": {"a": 7.475, "b": 10.297, "c": 7.247}, "sites": [["Y", "4a", 0.05, 0, 0], ["Y", "8c", 0.2308, 0.2721, 0.7623], ["V", "4a", 0.5089, 0, 0], ["O", "4b", 0, 0.1292, 0.25], ["O", "4b", 0, 0.5578, 0.25], ["O", "4b", 0, 0.8596, 0.25], ["O", "8c", 0.164, 0.3763, 0.0478], ["O", "8c", 0.1975, 0.3767, 0.4792]], "relaxed_in": "r²SCAN", "before_relaxation": {"source": "a guess, made by putting other elements into another crystal's structure, and relaxing or resizing it with learned potentials", "space_group": "C222_1", "cell": {"a": 7.436, "b": 10.303, "c": 7.27}, "sites": [["Y", "4a", 0.0465, 0, 0], ["Y", "8c", 0.231, 0.2717, 0.7624], ["V", "4a", 0.5071, 0, 0], ["O", "4b", 0, 0.1295, 0.25], ["O", "4b", 0, 0.558, 0.25], ["O", "4b", 0, 0.8605, 0.25], ["O", "8c", 0.1659, 0.376, 0.0476], ["O", "8c", 0.1988, 0.3766, 0.4803]]}}, "values": {"formation_energy_eV_per_atom": -3.485, "energy_above_hull_meV_per_atom": 71, "cohesive_energy_eV_per_atom": 6.84, "band_gap_eV": 1.84, "gap_is_direct": false, "least_direct_gap_eV": 1.96, "density_g_per_cm3": 5.12, "volume_Å3_per_atom": 12.68, "magnetic_order": "none", "dimensions_of_bonding": 3, "is_polar": false, "nearest_neighbours_Å": {"V–O": 1.76, "Y–O": 2.2}, "neighbours": {"Y1": "8 O (4 at 2.28, 2 at 2.35 and 2 at 3.17 Å)", "Y2": "7 O at 2.20 to 2.46 Å", "V": "6 O (2 at 1.76, 2 at 1.91 and 2 at 2.00 Å) [VO₆ octahedron, uneven bonds, angles 79 to 97°]", "O1 and O3": "4 Y at 2.20 to 2.35 Å", "O2": "2 V at 1.91 Å (144° apart) and 2 Y at 2.46 Å", "O4": "1 V at 1.76 Å and 3 Y (1 at 2.32, 1 at 2.38 and 1 at 3.17 Å)", "O5": "1 V at 2.00 Å and 3 Y (1 at 2.26, 1 at 2.28 and 1 at 2.33 Å)"}, "shortest_distances_of_other_pairs_Å": {"Y–V": 3.35, "Y–Y": 3.44, "V–V": 3.63}, "lowest_mixture_of_other_formulas": [{"formula": "YVO4", "space_group": "I4_1/amd", "share_of_atoms": 0.545, "formation_energy_eV_per_atom": -3.294, "structure_is_from": "the Materials Project"}, {"formula": "Y2O3", "space_group": "Ia-3", "share_of_atoms": 0.455, "formation_energy_eV_per_atom": -3.871, "structure_is_from": "the Materials Project"}], "energy_above_that_mixture_meV_per_atom": 71}, "notes_on_the_results": {"notes": ["A learned potential took the relaxation's first steps, and DFT finished it. Its relaxation looked for no distortion of lower symmetry, except any that an order of spins or orbitals brings. A separate calculation of its harmonic phonons, in the same method, gave an imaginary mode. That may mean that the crystal would distort at 0 K. These values are for the structure as given.", "Through its 8 O, Y1 shares edges with 10 Y and 2 V. Through its 7 O, Y2 shares edges with 7 Y and 2 V, and corners with 1 Y and 2 V. Through its 6 O, V shares edges with 6 Y, and corners with 4 Y and 2 V (V–O–V 144°).", "An estimate puts this formula's other structure higher. It rests on a stored DFT result in the DFT code's r²SCAN+rVV10, shifted by a fit to the scale of the DFT code's r²SCAN. Only the shift depends on a structure that a learned potential relaxed. The nearest is in space group Cmcm, and is estimated to lie about 15 meV per atom higher.", "The relaxed crystal is itself among the listed phases, one built by analogy with a form of Y₃TaO₇.", "No moments survive from a start with parallel spins.", "The band gap is indirect, from the zone-boundary point k = (0, 1, 0) to Γ. The least direct gap lies at Γ. Here k is in the reciprocal axes of the conventional cell."]}, "run_times": {"relaxation_and_ground_state": ["The learned potential PET-OMat, first guess at the structure, which DFT may not use (22 atoms): 8 s on 4 vCPUs (Intel Xeon).", "r²SCAN single point, 2 runs (22 atoms): 29 s (36 k-points, spin-polarised) and 34 s (144 k-points) on 4 vCPUs (AMD EPYC).", "r²SCAN relaxation (22 atoms, 36 k-points, 6 steps): 14 s on 16 vCPUs (AMD EPYC).", "r²SCAN single point with band energies (22 atoms, 36 k-points, bands at 53 k-points): 14 s on 16 vCPUs (AMD EPYC).", "r²SCAN single point with band energies (22 atoms, 36 k-points, bands at 18 k-points): 21 s on 4 vCPUs (AMD EPYC).", "Together these used 14 vCPU-minutes."]}}